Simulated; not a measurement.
{"formula": "KPbCr2F9", "space_group": "Pnma", "property": "band gap", "method": {"name": "HSE06, without phonons or spin–orbit coupling, but for the values that name the coupling", "program": "dft", "known_error": "In our tests on 44 magnetic insulators of 3d metals, HSE06 missed the measured gap, mostly an edge of absorption, by 0.7 eV on average, and was usually too wide."}, "notes": ["The least direct gap is taken within one spin.", "HSE06's band edges were sought on its k-mesh, at points where the ground state's bands lie at or near their edges, and where its own levels pointed to a narrower gap. So a place that symmetry doesn't fix is usually taken from those bands, and is only rough.", "Excitations within a partly filled d shell can absorb light far below this gap.", "That is with the moments along c, and is only an estimate, since a magnet's band edges may be other states in the two methods.", "Coordinates of k are in the reciprocal axes of the conventional cell.", "The remaining notes are on the crystal's structure and ground state.", "r²SCAN+U can choose the wrong magnetic order, or give one to a crystal that really has none."], "values": {"band_gap_eV": 5.46, "gap_type": "indirect, but nearly direct", "valence_top_at": "zone-boundary point k = (0, 0.5, 0.5)", "conduction_bottom_at": "near k = (0, 0.35, 0)", "least_direct_gap_eV": 5.48, "least_direct_gap_at": "near k = (0, 0.39, 0)", "band_gap_with_spin_orbit_eV": 5.41, "sizes_of_the_largest_moments_within_atomic_spheres_μB": {"Cr": 2.4}}, "structure": {"cell": {"a": 9.811, "b": 5.403, "c": 13.956}, "sites": [["K", "4c", 0.2324, 0.25, 0.2026], ["Pb", "4c", 0.4449, 0.25, 0.8902], ["Cr", "4c", 0.0667, 0.25, 0.843], ["Cr", "4c", 0.268, 0.25, 0.4934], ["F", "4c", 0.1486, 0.25, 0.3881], ["F", "4c", 0.2437, 0.25, 0.7899], ["F", "4c", 0.3833, 0.25, 0.606], ["F", "8d", 0.0148, 0.0121, 0.751], ["F", "8d", 0.1207, 0.0018, 0.935], ["F", "8d", 0.1548, 0.0083, 0.5517]], "relaxed_in": "r²SCAN+U (U = 1 eV on Cr)", "starting_structure": "a measured one from the Crystallography Open Database"}, "ground_state": {"method": "r²SCAN+U", "program": "dft", "energy_above_hull_meV_per_atom": 0, "band_gap_eV": 3.84, "band_gap_with_spin_orbit_eV": 3.79, "magnetic_order": "ferrimagnetic"}, "notes_on_the_results": {"notes": ["At their nearest, the two edges' k-points lie 0.28 Å⁻¹ apart.", "Both edges belong to the spin of the negative moments.", "The gap with spin–orbit coupling is HSE06's, less the 0.05 eV that the coupling takes from the gap in r²SCAN+U on this structure.", "The remaining notes are on the crystal's structure and ground state.", "Its opposed Cr moments are equal, as in an antiferromagnet, and it counts as ferrimagnetic only because no symmetry relates their sites."]}, "run_times": {"this_property": ["HSE06 single point with band energies (52 atoms, 8 k-points, bands at 6 k-points, spin-polarised): 85 s on 32 vCPUs (AMD EPYC)."]}}